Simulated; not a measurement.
{"material": "amorphous B₀.₆Ti₀.₄O₁.₇ on GaAs", "family": "amorphous insulators on silicon, germanium and other cubic channels", "design": {"channel": "GaAs", "host": "B", "guest": "Ti", "share": 0.4, "nitrogen": 0}, "what": "one periodic stack of amorphous B₀.₆Ti₀.₄O₁.₇ and GaAs(001), with two interfaces", "formula": "Ga48Ti23As40B34O109", "method": "A stack is periodic, with two abrupt interfaces on GaAs(001), and has no native oxide, interlayer, hydrogen or fixed charge. Both of the channel's faces end in Ga. The insulator has just enough extra anions to take the electrons of the faces' cut bonds. The insulator was melted and quenched between the faces by the learned potential PET-MAD, with every mass set to 25 u, under restraints that keep the channel whole, its back bonds free of anions, the anions apart and the film unpolarised. Then r²SCAN relaxed it for up to about eight steps at one k-point, with the channel's inner planes held, and lined up the two sides by the potentials at their atoms. The insulator's edges are medians over 6 cells of the glass alone, which PET-MAD quenched and r²SCAN relaxed. They are from PBE0 with 1/ε∞ of exact exchange, in one snapshot of PET-MAD's zero-point and 300 K vibrations. The channel's edges are HSE06's at r²SCAN's lattice, with the valence edge raised as spin–orbit coupling raises r²SCAN's. The code is our DFT code, but for the channel's lattice and spin–orbit shift and the glass's ε∞, which are VASP's.", "check_against_measurements": {"summary": "This method failed its check, against internal photoemission from one group on 12 channels and photoemission from seven groups on silicon. Between channels, a change in the insulator's conduction edge over the channel's valence edge was 0.68 eV off (root mean square), where 0.5 was allowed and predicting no change gives 0.70. A change of insulator was 0.69 eV off for electrons, against 0.64, and 0.87 for holes, against 0.92. Without silica, both were about twice as far off as predicting no change. Against internal photoemission, the conduction edges of insulators other than silica lay 0.5 eV too low on silicon, on average, and 0.5 eV too high on germanium. Barriers for holes were 0.7 eV too high on average, and Al₂O₃'s and HfO₂'s on silicon 0.9 to 2.3 eV too high. Nine of the alloy channels weren't compared, SiGe among them. The channel's gap, which the barrier for electrons subtracts, is unchecked, as are the density, the permittivity and the bonds.", "properties": {}}, "caveats": ["The potential feels no long-range field, and it sets where the ions near the interface end up, and so the interface's dipole. Melting eight pairs again in r²SCAN moved their mean barriers by up to 0.7 eV, and the standard errors leave that out.", "A stack has a gap if r²SCAN gives it over 0.3 eV at its one k-point. The others are averaged in, and the mean is unsound if they are the majority.", "By our own rule, a cell is partly crystallised if its cations' strongest Bragg peak is over half a perfect crystal's. Glassy ones have 0.15 to 0.4 of it, and some lie between.", "The hybrid's gaps of these glasses can miss those of real films by about 2 eV either way. Silica's is 9.9 eV against a measured 8.9 (Afanas'ev and Stesmans, 2000)."], "this_stack": {"electron_barrier_ev": 1.753, "hole_barrier_ev": 3.542, "r2scan_gap_at_one_k_point_ev": 1.675}, "mean_of_all_stacks": {"electron_barrier_ev": 1.27, "hole_barrier_ev": 4.026, "percent_with_a_gap": 90.0}, "partly_crystallised": false, "strongest_bragg_peak_of_the_cations": 0.156, "mean_atom_of_the_channel_faces": {"bonds_to_insulator_anions": 2.125, "bonds_to_insulator_cations": 0.062, "bonds_along_the_face": 0.0, "share_with_under_four_bonds": 0.0}, "largest_force_left_ev_angstrom": 0.126, "quench_ps": 13.8, "structure_from_learned_potential": {"lattice_angstrom": [[11.336, 0.0, 0.0], [0.0, 11.336, 0.0], [0.0, 0.0, 34.207]], "sites_fractional": [["Ga", 0.9751, 0.9622, 0.4152], ["Ga", 0.3032, 0.2798, 0.4206], ["Ga", 0.0012, 0.5037, 0.4069], ["Ga", 0.2422, 0.7387, 0.4129], ["Ga", 0.5009, 0.0094, 0.4089], ["Ga", 0.7731, 0.2786, 0.4204], ["Ga", 0.5086, 0.495, 0.4084], ["Ga", 0.7397, 0.7421, 0.4064], ["As", 0.1414, 0.3709, 0.3771], ["As", 0.3744, 0.1356, 0.3718], ["As", 0.1246, 0.8726, 0.3727], ["As", 0.3789, 0.6263, 0.3722], ["As", 0.6384, 0.3707, 0.372], ["As", 0.874, 0.1242, 0.3796], ["As", 0.624, 0.8791, 0.3697], ["As", 0.8757, 0.627, 0.3679], ["Ga", 0.0058, 0.2474, 0.3353], ["Ga", 0.2491, 0.004, 0.3321], ["Ga", 0.004, 0.7535, 0.3295], ["Ga", 0.251, 0.4987, 0.332], ["Ga", 0.5029, 0.2513, 0.3309], ["Ga", 0.7541, 0.0055, 0.3321], ["Ga", 0.5003, 0.7511, 0.3305], ["Ga", 0.7508, 0.4995, 0.3294], ["As", 0.125, 0.125, 0.29], ["As", 0.375, 0.375, 0.29], ["As", 0.125, 0.625, 0.29], ["As", 0.375, 0.875, 0.29], ["As", 0.625, 0.125, 0.29], ["As", 0.875, 0.375, 0.29], ["As", 0.625, 0.625, 0.29], ["As", 0.875, 0.875, 0.29], ["Ga", 0.0, 0.0, 0.2486], ["Ga", 0.25, 0.25, 0.2486], ["Ga", 0.0, 0.5, 0.2486], ["Ga", 0.25, 0.75, 0.2486], ["Ga", 0.5, 0.0, 0.2486], ["Ga", 0.75, 0.25, 0.2486], ["Ga", 0.5, 0.5, 0.2486], ["Ga", 0.75, 0.75, 0.2486], ["As", 0.125, 0.375, 0.2071], ["As", 0.375, 0.125, 0.2071], ["As", 0.125, 0.875, 0.2071], ["As", 0.375, 0.625, 0.2071], ["As", 0.625, 0.375, 0.2071], ["As", 0.875, 0.125, 0.2071], ["As", 0.625, 0.875, 0.2071], ["As", 0.875, 0.625, 0.2071], ["Ga", 0.0, 0.25, 0.1657], ["Ga", 0.25, 0.0, 0.1657], ["Ga", 0.0, 0.75, 0.1657], ["Ga", 0.25, 0.5, 0.1657], ["Ga", 0.5, 0.25, 0.1657], ["Ga", 0.75, 0.0, 0.1657], ["Ga", 0.5, 0.75, 0.1657], ["Ga", 0.75, 0.5, 0.1657], ["As", 0.125, 0.125, 0.1243], ["As", 0.375, 0.375, 0.1243], ["As", 0.125, 0.625, 0.1243], ["As", 0.375, 0.875, 0.1243], ["As", 0.625, 0.125, 0.1243], ["As", 0.875, 0.375, 0.1243], ["As", 0.625, 0.625, 0.1243], ["As", 0.875, 0.875, 0.1243], ["Ga", 0.9994, 0.0012, 0.0839], ["Ga", 0.2538, 0.2501, 0.0815], ["Ga", 0.002, 0.4972, 0.0845], ["Ga", 0.2523, 0.7498, 0.0835], ["Ga", 0.4996, 0.0, 0.0812], ["Ga", 0.7441, 0.2595, 0.0828], ["Ga", 0.5044, 0.4988, 0.0817], ["Ga", 0.7472, 0.7481, 0.0816], ["As", 0.1325, 0.381, 0.0421], ["As", 0.3752, 0.1219, 0.0354], ["As", 0.1233, 0.8744, 0.0434], ["As", 0.382, 0.6352, 0.0411], ["As", 0.61, 0.363, 0.0392], ["As", 0.8747, 0.1285, 0.0442], ["As", 0.6181, 0.8721, 0.039], ["As", 0.8709, 0.6105, 0.0435], ["Ga", 0.0058, 0.2492, 0.006], ["Ga", 0.2589, 0.9746, 0.9994], ["Ga", 0.0163, 0.7226, 0.0092], ["Ga", 0.2445, 0.5258, 0.002], ["Ga", 0.5089, 0.1871, 0.9826], ["Ga", 0.7481, 0.0049, 0.004], ["Ga", 0.4709, 0.7766, 0.9931], ["Ga", 0.739, 0.4871, 1.0], ["O", 0.3961, 0.896, 0.427], ["O", 0.3849, 0.2962, 0.7347], ["O", 0.9891, 0.5393, 0.4638], ["O", 0.4214, 0.3991, 0.6332], ["O", 0.9695, 0.7512, 0.9564], ["Ti", 0.647, 0.6951, 0.815], ["O", 0.8999, 0.7765, 0.8165], ["O", 0.1823, 0.1593, 0.7067], ["O", 0.4311, 0.8459, 0.893], ["O", 0.1048, 0.1959, 0.966], ["Ti", 0.6584, 0.4712, 0.7347], ["O", 0.1894, 0.8905, 0.8666], ["O", 0.7158, 0.2782, 0.4728], ["Ti", 0.6657, 0.609, 0.4842], ["B", 0.1689, 0.2118, 0.8054], ["O", 0.2227, 0.7419, 0.924], ["O", 0.7311, 0.7451, 0.7004], ["O", 0.3317, 0.5547, 0.4778], ["O", 0.7504, 0.7747, 0.7703], ["Ti", 0.2415, 0.945, 0.8149], ["O", 0.1047, 0.8651, 0.8016], ["B", 0.3958, 0.839, 0.4617], ["O", 0.5588, 0.3809, 0.7604], ["O", 0.6265, 0.7859, 0.6222], ["B", 0.6146, 0.3615, 0.9312], ["B", 0.1364, 0.7807, 0.6613], ["O", 0.8983, 0.3827, 0.8167], ["O", 0.6387, 0.066, 0.5158], ["O", 0.6324, 0.6291, 0.7499], ["Ti", 0.5052, 0.9298, 0.8552], ["Ti", 0.2463, 0.2018, 0.8734], ["Ti", 0.0251, 0.8276, 0.8497], ["O", 0.2256, 0.7021, 0.6645], ["Ti", 0.5269, 0.5087, 0.6475], ["O", 0.611, 0.8628, 0.5583], ["O", 0.3222, 0.4811, 0.9578], ["Ti", 0.6396, 0.6277, 0.925], ["O", 0.8067, 0.4397, 0.7561], ["O", 0.3936, 0.4319, 0.5477], ["O", 0.2257, 0.3288, 0.9111], ["O", 0.8423, 0.4799, 0.8761], ["Ti", 0.3735, 0.5327, 0.8236], ["O", 0.3667, 0.4998, 0.8749], ["Ti", 0.5218, 0.9573, 0.5274], ["Ti", 0.3822, 0.4038, 0.9181], ["B", 0.2987, 0.0532, 0.5591], ["Ti", 0.008, 0.9989, 0.5071], ["O", 0.3497, 0.5917, 0.7461], ["B", 0.7067, 0.3878, 0.4959], ["O", 0.7962, 0.4826, 0.4874], ["O", 0.9301, 0.9326, 0.8756], ["O", 0.1264, 0.6288, 0.428], ["B", 0.4447, 0.6762, 0.5417], ["O", 0.1515, 0.6401, 0.498], ["B", 0.7769, 0.5553, 0.8552], ["O", 0.3002, 0.7604, 0.4648], ["O", 0.8752, 0.9048, 0.5031], ["O", 0.4813, 0.2833, 0.5147], ["O", 0.8543, 0.9041, 0.9807], ["O", 0.0297, 0.9787, 0.6097], ["O", 0.3858, 0.3945, 0.7969], ["O", 0.9753, 0.1507, 0.5149], ["O", 0.0984, 0.938, 0.5456], ["B", 0.8739, 0.792, 0.7785], ["O", 0.7719, 0.5481, 0.8143], ["O", 0.1842, 0.0039, 0.9503], ["O", 0.4342, 0.2511, 0.5836], ["Ti", 0.289, 0.8855, 0.9126], ["O", 0.054, 0.0363, 0.744], ["Ti", 0.3393, 0.6946, 0.7024], ["B", 0.7513, 0.5315, 0.6089], ["Ti", 0.3379, 0.1818, 0.7003], ["O", 0.2625, 0.1199, 0.5276], ["O", 0.6014, 0.1114, 0.4343], ["B", 0.9101, 0.4369, 0.4718], ["B", 0.7997, 0.3708, 0.5611], ["O", 0.705, 0.6414, 0.8688], ["O", 0.7409, 0.6034, 0.9627], ["O", 0.2493, 0.6235, 0.8061], ["O", 0.6567, 0.1097, 0.9757], ["B", 0.5741, 0.7859, 0.5864], ["O", 0.8091, 0.6199, 0.6285], ["B", 0.1169, 0.9848, 0.5823], ["B", 0.7057, 0.7187, 0.7369], ["O", 0.4928, 0.1084, 0.9332], ["O", 0.2216, 0.0388, 0.5897], ["O", 0.4049, 0.2482, 0.8855], ["Ti", 0.0952, 0.8762, 0.742], ["B", 0.1177, 0.1355, 0.7399], ["B", 0.8318, 0.8313, 0.4765], ["O", 0.4799, 0.8486, 0.4894], ["O", 0.2621, 0.9448, 0.7573], ["O", 0.5391, 0.0847, 0.8691], ["O", 0.8877, 0.2911, 0.5553], ["O", 0.6013, 0.4508, 0.4798], ["O", 0.1164, 0.8647, 0.6896], ["B", 0.4382, 0.3198, 0.5511], ["O", 0.8722, 0.8682, 0.6358], ["B", 0.4388, 0.3569, 0.7635], ["Ti", 0.0901, 0.6555, 0.9277], ["O", 0.4835, 0.7099, 0.5779], ["B", 0.319, 0.1383, 0.4923], ["O", 0.5102, 0.6238, 0.819], ["O", 0.8867, 0.3957, 0.4304], ["B", 0.4427, 0.1267, 0.895], ["Ti", 0.7625, 0.7601, 0.6475], ["Ti", 0.577, 0.1685, 0.4833], ["B", 0.825, 0.2931, 0.9501], ["B", 0.8287, 0.4535, 0.7943], ["O", 0.6286, 0.6325, 0.4325], ["B", 0.8733, 0.8262, 0.9519], ["O", 0.4267, 0.082, 0.4856], ["O", 0.6336, 0.4505, 0.6843], ["O", 0.7628, 0.7363, 0.4867], ["O", 0.3349, 0.0571, 0.8886], ["O", 0.1857, 0.2967, 0.8326], ["O", 0.402, 0.046, 0.7176], ["B", 0.2782, 0.6577, 0.4958], ["Ti", 0.0634, 0.3369, 0.9221], ["B", 0.0936, 0.6044, 0.4664], ["O", 0.0631, 0.982, 0.4586], ["Ti", 0.4396, 0.4557, 0.4964], ["O", 0.6235, 0.8368, 0.8338], ["B", 0.1323, 0.1081, 0.9396], ["O", 0.4048, 0.9976, 0.5602], ["Ti", 0.6652, 0.1269, 0.9167], ["O", 0.8175, 0.447, 0.5913], ["O", 0.0722, 0.4923, 0.9237], ["O", 0.7368, 0.9993, 0.8926], ["B", 0.9073, 0.3935, 0.8568], ["O", 0.4002, 0.9185, 0.817], ["O", 0.1254, 0.6242, 0.9855], ["O", 0.4569, 0.627, 0.6725], ["O", 0.3611, 0.8793, 0.9716], ["O", 0.124, 0.221, 0.7693], ["O", 0.0314, 0.6973, 0.8798], ["O", 0.3312, 0.6913, 0.5316], ["O", 0.3783, 0.2023, 0.6487], ["O", 0.5791, 0.4782, 0.9169], ["O", 0.8505, 0.8453, 0.4359], ["O", 0.9748, 0.3215, 0.878], ["O", 0.7017, 0.3727, 0.5372], ["B", 0.8244, 0.9196, 0.894], ["O", 0.3963, 0.8391, 0.7159], ["O", 0.9643, 0.3478, 0.4934], ["O", 0.8078, 0.8193, 0.918], ["B", 0.4101, 0.284, 0.622], ["O", 0.8215, 0.1879, 0.9334], ["O", 0.2109, 0.1039, 0.8213], ["B", 0.2584, 0.6455, 0.7665], ["O", 0.1948, 0.7216, 0.7443], ["O", 0.5318, 0.7107, 0.9489], ["B", 0.9414, 0.2644, 0.5208], ["O", 0.5254, 0.6172, 0.5161], ["O", 0.9443, 0.8125, 0.748], ["O", 0.4224, 0.3838, 0.4385], ["O", 0.0629, 0.7809, 0.6295], ["O", 0.2644, 0.2089, 0.4662], ["B", 0.9879, 0.8766, 0.6254], ["O", 0.5099, 0.3306, 0.9552], ["O", 0.1147, 0.1406, 0.9016], ["O", 0.6391, 0.2777, 0.9013], ["O", 0.7289, 0.3687, 0.9561], ["O", 0.6312, 0.5286, 0.6075], ["B", 0.355, 0.9423, 0.7308], ["O", 0.931, 0.3396, 0.9655]]}, "structure_after_r2scan": {"lattice_angstrom": [[11.336, 0.0, 0.0], [0.0, 11.336, 0.0], [0.0, 0.0, 34.207]], "sites_fractional": [["Ga", 0.9777, 0.9696, 0.4173], ["Ga", 0.2773, 0.2649, 0.4165], ["Ga", 0.9991, 0.5058, 0.4076], ["Ga", 0.2441, 0.7341, 0.4129], ["Ga", 0.493, 0.0056, 0.4063], ["Ga", 0.7685, 0.2887, 0.4186], ["Ga", 0.4921, 0.4632, 0.4159], ["Ga", 0.7505, 0.7648, 0.4056], ["As", 0.1345, 0.375, 0.3748], ["As", 0.3655, 0.1293, 0.369], ["As", 0.1225, 0.8709, 0.3743], ["As", 0.384, 0.616, 0.3763], ["As", 0.6323, 0.3746, 0.3711], ["As", 0.873, 0.127, 0.3804], ["As", 0.6249, 0.886, 0.3675], ["As", 0.8722, 0.6291, 0.3692], ["Ga", 0.0026, 0.2479, 0.3346], ["Ga", 0.2448, 0.9977, 0.3311], ["Ga", 0.0026, 0.752, 0.3302], ["Ga", 0.2533, 0.5012, 0.3321], ["Ga", 0.5006, 0.2493, 0.3309], ["Ga", 0.7569, 0.0104, 0.3312], ["Ga", 0.4999, 0.7471, 0.3319], ["Ga", 0.7491, 0.501, 0.3296], ["As", 0.125, 0.125, 0.29], ["As", 0.375, 0.375, 0.29], ["As", 0.125, 0.625, 0.29], ["As", 0.375, 0.875, 0.29], ["As", 0.625, 0.125, 0.29], ["As", 0.875, 0.375, 0.29], ["As", 0.625, 0.625, 0.29], ["As", 0.875, 0.875, 0.29], ["Ga", 0.0, 0.0, 0.2486], ["Ga", 0.25, 0.25, 0.2486], ["Ga", 0.0, 0.5, 0.2486], ["Ga", 0.25, 0.75, 0.2486], ["Ga", 0.5, 0.0, 0.2486], ["Ga", 0.75, 0.25, 0.2486], ["Ga", 0.5, 0.5, 0.2486], ["Ga", 0.75, 0.75, 0.2486], ["As", 0.125, 0.375, 0.2071], ["As", 0.375, 0.125, 0.2071], ["As", 0.125, 0.875, 0.2071], ["As", 0.375, 0.625, 0.2071], ["As", 0.625, 0.375, 0.2071], ["As", 0.875, 0.125, 0.2071], ["As", 0.625, 0.875, 0.2071], ["As", 0.875, 0.625, 0.2071], ["Ga", 0.0, 0.25, 0.1657], ["Ga", 0.25, 0.0, 0.1657], ["Ga", 0.0, 0.75, 0.1657], ["Ga", 0.25, 0.5, 0.1657], ["Ga", 0.5, 0.25, 0.1657], ["Ga", 0.75, 0.0, 0.1657], ["Ga", 0.5, 0.75, 0.1657], ["Ga", 0.75, 0.5, 0.1657], ["As", 0.125, 0.125, 0.1243], ["As", 0.375, 0.375, 0.1243], ["As", 0.125, 0.625, 0.1243], ["As", 0.375, 0.875, 0.1243], ["As", 0.625, 0.125, 0.1243], ["As", 0.875, 0.375, 0.1243], ["As", 0.625, 0.625, 0.1243], ["As", 0.875, 0.875, 0.1243], ["Ga", 0.9985, 0.0014, 0.0844], ["Ga", 0.2528, 0.2497, 0.0816], ["Ga", 0.0009, 0.4979, 0.0844], ["Ga", 0.2516, 0.7496, 0.0838], ["Ga", 0.4993, 0.9989, 0.0812], ["Ga", 0.7427, 0.2591, 0.0832], ["Ga", 0.5038, 0.4983, 0.0818], ["Ga", 0.7461, 0.748, 0.0817], ["As", 0.1295, 0.3794, 0.042], ["As", 0.3709, 0.1189, 0.0362], ["As", 0.1192, 0.8721, 0.0441], ["As", 0.3794, 0.633, 0.0414], ["As", 0.6066, 0.3595, 0.0394], ["As", 0.8698, 0.1252, 0.0449], ["As", 0.6157, 0.8691, 0.0388], ["As", 0.8658, 0.6077, 0.0433], ["Ga", 0.9998, 0.2464, 0.0077], ["Ga", 0.2539, 0.9714, 0.0007], ["Ga", 0.0114, 0.7215, 0.0103], ["Ga", 0.2405, 0.5241, 0.0024], ["Ga", 0.502, 0.1811, 0.983], ["Ga", 0.7454, 0.0023, 0.004], ["Ga", 0.4657, 0.7741, 0.9936], ["Ga", 0.7368, 0.4814, 0.9997], ["O", 0.3912, 0.8941, 0.4271], ["O", 0.3505, 0.2875, 0.7349], ["O", 0.9758, 0.5549, 0.4641], ["O", 0.4262, 0.3784, 0.6399], ["O", 0.964, 0.7467, 0.9573], ["Ti", 0.6303, 0.6823, 0.8153], ["O", 0.889, 0.7666, 0.8182], ["O", 0.1441, 0.1595, 0.7106], ["O", 0.4243, 0.8424, 0.8939], ["O", 0.0984, 0.1909, 0.9679], ["Ti", 0.6416, 0.4591, 0.7366], ["O", 0.1774, 0.8864, 0.8685], ["O", 0.6763, 0.3105, 0.4655], ["Ti", 0.6652, 0.6501, 0.4847], ["B", 0.149, 0.2101, 0.8091], ["O", 0.2178, 0.7381, 0.9249], ["O", 0.7068, 0.735, 0.7009], ["O", 0.33, 0.5546, 0.483], ["O", 0.7406, 0.7596, 0.7712], ["Ti", 0.2289, 0.9441, 0.8181], ["O", 0.0923, 0.8639, 0.8041], ["B", 0.3865, 0.8489, 0.4636], ["O", 0.527, 0.3754, 0.7568], ["O", 0.6106, 0.8296, 0.6234], ["B", 0.6058, 0.3546, 0.9314], ["B", 0.1221, 0.7831, 0.6653], ["O", 0.8805, 0.3694, 0.8205], ["O", 0.5828, 0.1286, 0.5149], ["O", 0.6182, 0.6176, 0.752], ["Ti", 0.4956, 0.9222, 0.855], ["Ti", 0.2368, 0.1987, 0.8753], ["Ti", 0.0137, 0.8211, 0.8515], ["O", 0.2068, 0.6988, 0.6685], ["Ti", 0.5142, 0.5037, 0.6525], ["O", 0.5872, 0.9318, 0.563], ["O", 0.3175, 0.4824, 0.9576], ["Ti", 0.6297, 0.6203, 0.9256], ["O", 0.7836, 0.4175, 0.7599], ["O", 0.4003, 0.4677, 0.5624], ["O", 0.2198, 0.322, 0.9145], ["O", 0.8328, 0.479, 0.8784], ["Ti", 0.3538, 0.5249, 0.8237], ["O", 0.3536, 0.4908, 0.8745], ["Ti", 0.4898, 0.005, 0.5279], ["Ti", 0.375, 0.3994, 0.9188], ["B", 0.2494, 0.0706, 0.5551], ["Ti", 0.9923, 0.0356, 0.5087], ["O", 0.3269, 0.5856, 0.7512], ["B", 0.6693, 0.4249, 0.4826], ["O", 0.7686, 0.509, 0.4758], ["O", 0.9213, 0.9289, 0.8768], ["O", 0.1266, 0.6237, 0.4287], ["B", 0.4384, 0.716, 0.5425], ["O", 0.1459, 0.6448, 0.4985], ["B", 0.7644, 0.5495, 0.8567], ["O", 0.2986, 0.7599, 0.4656], ["O", 0.8515, 0.9565, 0.4995], ["O", 0.4318, 0.3239, 0.5173], ["O", 0.8535, 0.9052, 0.9799], ["O", 0.0093, 0.9876, 0.6188], ["O", 0.3619, 0.385, 0.7973], ["O", 0.9424, 0.184, 0.5176], ["O", 0.0412, 0.9533, 0.5513], ["B", 0.8627, 0.7798, 0.7801], ["O", 0.7564, 0.5361, 0.816], ["O", 0.1766, 0.9989, 0.9518], ["O", 0.3714, 0.2662, 0.5835], ["Ti", 0.2824, 0.8821, 0.9145], ["O", 0.0261, 0.0315, 0.7492], ["Ti", 0.3182, 0.6897, 0.7071], ["B", 0.7162, 0.5613, 0.6042], ["Ti", 0.2974, 0.178, 0.7001], ["O", 0.2001, 0.1112, 0.5202], ["O", 0.5741, 0.1137, 0.4358], ["B", 0.892, 0.4566, 0.472], ["B", 0.7357, 0.4036, 0.552], ["O", 0.6906, 0.6352, 0.8695], ["O", 0.7339, 0.5976, 0.9625], ["O", 0.2254, 0.6191, 0.8104], ["O", 0.648, 0.1022, 0.9758], ["B", 0.5569, 0.8431, 0.5877], ["O", 0.7836, 0.6463, 0.6218], ["B", 0.0766, 0.0012, 0.5861], ["B", 0.6905, 0.7072, 0.738], ["O", 0.4836, 0.1022, 0.9336], ["O", 0.179, 0.0637, 0.5875], ["O", 0.3957, 0.2419, 0.8858], ["Ti", 0.0786, 0.8758, 0.7453], ["B", 0.0856, 0.1333, 0.7448], ["B", 0.827, 0.8601, 0.4789], ["O", 0.4572, 0.8787, 0.4938], ["O", 0.2441, 0.9458, 0.7594], ["O", 0.528, 0.077, 0.8694], ["O", 0.7961, 0.3001, 0.5481], ["O", 0.5647, 0.4921, 0.467], ["O", 0.1114, 0.8702, 0.6932], ["B", 0.4012, 0.3478, 0.556], ["O", 0.856, 0.8766, 0.6466], ["B", 0.4084, 0.3497, 0.7627], ["Ti", 0.0851, 0.6516, 0.9294], ["O", 0.4695, 0.7661, 0.5769], ["B", 0.2622, 0.1455, 0.4866], ["O", 0.4927, 0.613, 0.8197], ["O", 0.8905, 0.3931, 0.4333], ["B", 0.4328, 0.1202, 0.8954], ["Ti", 0.7367, 0.7744, 0.6491], ["Ti", 0.5207, 0.2063, 0.4739], ["B", 0.8152, 0.2849, 0.9509], ["B", 0.8099, 0.4371, 0.7975], ["O", 0.636, 0.6975, 0.4376], ["B", 0.869, 0.8231, 0.9521], ["O", 0.379, 0.1128, 0.4823], ["O", 0.6346, 0.4533, 0.6851], ["O", 0.773, 0.7627, 0.4955], ["O", 0.3241, 0.0518, 0.8896], ["O", 0.1652, 0.2946, 0.8364], ["O", 0.3682, 0.0404, 0.7132], ["B", 0.2722, 0.664, 0.4971], ["Ti", 0.056, 0.3331, 0.9249], ["B", 0.0865, 0.6096, 0.4669], ["O", 0.0555, 0.9981, 0.462], ["Ti", 0.4453, 0.496, 0.5114], ["O", 0.6092, 0.8268, 0.8324], ["B", 0.1248, 0.1033, 0.9413], ["O", 0.3616, 0.0316, 0.5575], ["Ti", 0.6552, 0.1196, 0.9168], ["O", 0.7683, 0.4799, 0.5806], ["O", 0.0676, 0.4875, 0.927], ["O", 0.7243, 0.9897, 0.8924], ["B", 0.8943, 0.3877, 0.8602], ["O", 0.3865, 0.9129, 0.8178], ["O", 0.1221, 0.6245, 0.9869], ["O", 0.4355, 0.6116, 0.6792], ["O", 0.3559, 0.8778, 0.9722], ["O", 0.0937, 0.2168, 0.7746], ["O", 0.0251, 0.6912, 0.8816], ["O", 0.3235, 0.7025, 0.533], ["O", 0.3168, 0.2059, 0.6478], ["O", 0.5694, 0.4711, 0.9171], ["O", 0.8535, 0.8563, 0.4383], ["O", 0.9628, 0.3182, 0.8821], ["O", 0.6474, 0.432, 0.5254], ["B", 0.8148, 0.9139, 0.8948], ["O", 0.3784, 0.8333, 0.7198], ["O", 0.9268, 0.3878, 0.5033], ["O", 0.801, 0.8137, 0.9189], ["B", 0.37, 0.2839, 0.6237], ["O", 0.8116, 0.1795, 0.9343], ["O", 0.2039, 0.1053, 0.8228], ["B", 0.2356, 0.6415, 0.771], ["O", 0.1754, 0.7182, 0.7479], ["O", 0.523, 0.7043, 0.9497], ["B", 0.8886, 0.2895, 0.5226], ["O", 0.5271, 0.6548, 0.5201], ["O", 0.9332, 0.8018, 0.7497], ["O", 0.4171, 0.3305, 0.4359], ["O", 0.0433, 0.7866, 0.6351], ["O", 0.2034, 0.2085, 0.4596], ["B", 0.9697, 0.884, 0.6335], ["O", 0.5008, 0.3243, 0.9555], ["O", 0.1066, 0.1357, 0.9034], ["O", 0.6304, 0.2709, 0.9014], ["O", 0.7194, 0.3612, 0.9562], ["O", 0.598, 0.5574, 0.6111], ["B", 0.3312, 0.939, 0.731], ["O", 0.9204, 0.332, 0.967]]}, "definitions": "The barrier for holes is the channel's valence edge less the insulator's, and that for electrons is the insulator's conduction edge less the channel's. By our own rule, the glass's valence edge passes over one filled level for every 20 anions, which in oxides usually puts it 0.2 to 0.7 eV under the highest, and with nitrogen can put it further. Its conduction edge passes over up to as many empty levels that are spread over fewer than ten atoms.", "run_times": ["r²SCAN and HSE06 on the channel's crystal in our DFT code (8 atoms): 46 s on 16 vCPUs (Intel Xeon).", "melt, quench and vibrations of the glass with PET-MAD, 6 runs (116 atoms): 2,432 to 7,744 s each on 4 vCPUs (AMD EPYC).", "r²SCAN relaxation of the glass in our DFT code, 6 runs (116 atoms): 230 to 611 s each on 16 vCPUs (AMD EPYC, Intel Xeon).", "levels of the glass in our DFT code, once with HSE06 and twice with dielectric-dependent PBE0, 6 runs (116 atoms): 297 to 753 s each on 16 vCPUs (AMD EPYC, Intel Xeon).", "melt and quench of the insulator on the channel with PET-MAD, 10 runs (254 atoms): 1,194 to 2,046 s each on 16 vCPUs (AMD EPYC, Intel Xeon).", "r²SCAN relaxation of the stack in our DFT code, 10 runs (254 atoms): 349 to 674 s each on 16 vCPUs (AMD EPYC, Intel Xeon)."]}